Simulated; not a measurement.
{"formula": "Sr3Ni2Cu2As4", "space_group": "P-3m1", "property": "band gap", "method": {"name": "HSE06, without phonons or spin–orbit coupling", "program": "dft", "known_error": "In our tests HSE06 closed several narrow gaps, of up to 0.3 eV, and an optical one of 0.75 eV. A zero can also be false where the real crystal has a lower symmetry."}, "values": {"band_gap_eV": 0.0}, "structure": {"cell": {"a": 4.118, "c": 15.71}, "sites": [["Sr", "1a", 0, 0, 0], ["Sr", "2c", 0, 0, 0.282], ["Ni", "2d", "1/3", "2/3", 0.446], ["Cu", "2d", "1/3", "2/3", 0.8579], ["As", "2d", "1/3", "2/3", 0.1394], ["As", "2d", "1/3", "2/3", 0.5897]], "relaxed_in": "r²SCAN", "starting_structure": "a calculated one from the Alexandria database"}, "ground_state": {"method": "r²SCAN", "program": "dft", "energy_above_hull_meV_per_atom": 57, "band_gap_eV": 0.0, "magnetic_order": "none"}, "run_times": {"this_property": ["HSE06 single point with band energies (11 atoms, 98 k-points, bands at 6 k-points): 51 s on 16 vCPUs (AMD EPYC)."]}}